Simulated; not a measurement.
{"formula": "YCu4Au8", "space_group": "I4/mmm", "property": "optical response and colour of a metal", "method": {"name": "r²SCAN", "program": "dft", "known_error": "In our tests on 21 metals, its reflectance near 633 nm missed the measured one by 4 percentage points in the median, but by 19 to 28 in copper, TiN and AuAl₂, and in an earlier test by 38 in VN."}, "notes": ["The spectrum is that of independent particles, without local fields or spin–orbit coupling. The free electrons' damping isn't calculated, but taken as 0.1 eV. The transitions between bands are smeared by 0.1 eV, and their lifetimes, which would smooth peaks and dips, are left out.", "A reflectance is a flat surface's at normal incidence, and the colour is that of its mirror reflection in daylight. They and ε are means over polarisations. The film is free-standing and has that mean ε, and the sunlight is AM1.5G. The sphere is far smaller than the wavelength, and a value for a range is a mean over photon energy.", "r²SCAN puts the filled d bands of Cu and Au too high, so any transitions from them begin too low, in a true metal by some tenths of an eV.", "The lowest plasmon is taken as the first energy at which ε₁ rises through zero with an ε₂ under 2, or under 5 if that zero is sharp."], "structure": {"cell": {"a": 9.082, "c": 5.243}, "sites": [["Y", "2a", 0, 0, 0], ["Cu", "8f", 0.25, 0.25, 0.25], ["Au", "8i", 0.3356, 0, 0], ["Au", "8j", 0.2813, 0.5, 0]], "relaxed_in": "r²SCAN", "starting_structure": "a calculated one from the Alexandria database"}, "values": {"unscreened_plasma_energy_of_free_electrons_eV": 5.1, "least_unscreened_plasma_energy_over_polarisations_eV": 4.5, "polarisation_of_plasmon_and_onset": "across c", "lowest_plasmon_eV": null, "interband_onset_eV": null, "reflectance_percent": {"450 nm": 51, "550 nm": 58, "633 nm": 73, "650 nm": 75}, "permittivity_at_633_nm": {"ε1": -12, "ε2": 9.8}, "interband_ε2": {"0.5 eV": 114, "0.75 eV": 87, "1 eV": 58, "1.25 eV": 31, "1.5 eV": 18, "2 eV": 9.3, "3 eV": 11, "5 eV": 4.9}, "plasmonic_quality_−ε1/ε2_at_633_nm": 1.2, "colour_CIELAB": {"L*": 82, "a*": 7, "b*": 8, "C*": 11}, "sunlight_absorbed_by_an_opaque_piece_percent": 28, "daylight_through_a_10_nm_film_percent": 37, "width_of_hyperbolic_range_eV": 0.0, "absorption_of_a_small_sphere_in_water_um2_per_um3": {"400 to 700 nm": 23, "700 to 1350 nm": 2.6}, "mean_interband_ε2_from_800_to_2500_nm": 58}, "ground_state": {"method": "r²SCAN", "program": "dft", "energy_above_hull_meV_per_atom": 0, "magnetic_order": "none"}, "notes_on_the_results": {"notes": ["The free electrons' plasma energy is 5.10 eV (5.4 across c and 4.5 along c). The plasmon is given for light polarised across c, where the crystal conducts best. That polarisation's ε₁ first rises through zero at 6.57 eV, but with an ε₂ of 3.3 that is too damped to count as a plasmon. With such a loss a zero counts only if its width is under a fifth of its energy, and this one's width is 4.90 eV. That polarisation has no plasmon up to 22 eV.", "For light polarised across c, the ε₂ of the transitions between bands is already over 1 at 0.3 eV, the lowest energy that is looked at, so no onset is given.", "At 633 nm, depending on the polarisation, it reflects 75% across c and 68% along c, a contrast of 7 points.", "The absorption of a small sphere of it in water has no strong, clear peak between 0.5 and 5 eV, but rises to 96 μm² per μm³ by 5 eV. The sphere's plasmon needs ε₁ near −3.5 and a small ε₂.", "From 6.66 eV to 7.10 eV, ε₁ is negative for one polarisation and positive for another, and that is the widest of several such stretches. But to count as hyperbolic it has to be larger in size than ε₂ in both, and no such range is 0.05 eV wide. Within that stretch it comes nearest at 6.72 eV, where ε is 0.08 + 3.3i across c and −0.06 + 3.5i along c."]}, "run_times": {"this_property": ["r²SCAN single point with independent-particle optics (13 atoms, 320 k-points, 80-point k-mesh for the optics, 191 bands, k·p interpolation between the k-points): 2.3 min on 4 vCPUs (Intel Xeon)."]}}